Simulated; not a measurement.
{"material": "Zn₀.₄₃₇₅Mg₀.₅₆₂₅Se₀.₃₁₂₅Te₀.₆₈₇₅/InAs₀.₂₅P₀.₄₃₇₅Sb₀.₃₁₂₅ on GaSb(110)", "family": "junctions between semiconductors of different families", "design": {"substrate": "GaSb", "face": "110", "first": "Zn0.4375Mg0.5625Se0.3125Te0.6875", "second": "InAs0.25P0.4375Sb0.3125"}, "junction": "Zn₀.₄₃₇₅Mg₀.₅₆₂₅Se₀.₃₁₂₅Te₀.₆₈₇₅/InAs₀.₂₅P₀.₄₃₇₅Sb₀.₃₁₂₅ on GaSb(110)", "substrate": "GaSb", "face": "110", "method": "VASP 6.6.1. Each layer is strained to the substrate's lattice and relaxed in r²SCAN+rVV10. Its band edges are HSE06's, plus the shift that spin–orbit coupling gives the valence edge in r²SCAN. A superlattice of the two, relaxed in r²SCAN, lines them up. An alloy's conduction edge is the centre of its lowest unfolded valley. In the second layer, high levels have a lower weight in that centre, which falls to nothing between 1.2 and 1.6 eV above the mean energy of the lower half of the valley's weight. In both layers, the small cell gives only each valley's mean over its equivalent points, which is split as the same strain splits it in the parent crystals, by their HSE06 runs. A parent with no gap, or with no run under this sign of strain, takes a similar crystal's splitting. An alloy's valence edge comes from the centre of its cell's three top levels, split again by the standard three-band formula, with its parents' calculated splitting under this strain and the cell's own strength of spin–orbit coupling.", "check_against_measurements": {"summary": "Against 14 measured junctions between families, the barrier for holes missed by 0.38 eV on average and by up to 0.75. Ten have germanium or its tin alloy as one side, six of them from one laboratory, and all ten steps came out too large in size. Only two join a III–V to a II–VI, and both came out about 0.2 eV too small. The other two, with silicon and copper chloride, came out 0.6 eV too small, and silicon-rich layers were left out of these rules after that was seen. Ten were measured on (001), where the offset depends on the interface's make-up, and all were calculated on (110). Barriers for electrons missed by 0.34 on average, their changes were no better than predicting none, and the gaps weren't scored.", "properties": {"barrier for holes": {"bar": "missed, with values 0.38 eV off on average against a bar of 0.34, though its error in a change is 0.17 where predicting no change has 0.49", "least_change_taken_as_resolved": "0.65 eV"}}, "failed": {"barrier for electrons": "an error in a change of 0.34 eV, against a bar of 0.17 and 0.33 for predicting no change"}}, "limits": "The atoms are at rest and the interfaces abrupt. Each layer is taken as coherent and uniform, whether or not it could be grown so. This method's gaps are mostly too small, by up to about 0.3 eV in cubic III–V compounds, 0.5 in cubic II–VI ones and 0.9 in ZnO, so it can close a narrow gap that is really open. Real interfaces between families mix and dope each other, which is left out. Against the centre of the top levels in cells of 256 atoms, in r²SCAN without spin–orbit coupling, an alloy's valence edge was mostly within 0.04 eV, but up to 0.12 too low in alloys of very unlike anions, whose highest, partly localised level lay up to 0.18 above it. The small cell also mixes the valleys, so the conduction edge can lie 0.3 eV or more above the cell's lowest level, and is then uncertain by about 0.1. The check against measurements was made without the lower weight of high levels or the parents' splitting of the valleys, so it doesn't test those steps.", "definition": "A barrier is the step in energy that a carrier meets in passing from the first layer into the second, as the mean of the superlattice's two interfaces. For electrons it is the second layer's conduction edge less the first's, and for holes the first layer's valence edge less the second's.", "barriers_eV": {"HSE06": {"electrons": -1.067, "holes": -0.927}, "HSE06 with spin–orbit coupling": {"electrons": -1.067, "holes": -0.827}}, "alignment_as_calculated": "of type I, with both carriers in the second layer", "first_layer": {"material": "Zn0.4375Mg0.5625Se0.3125Te0.6875", "cell": "one special quasirandom structure of 32 atoms", "unstrained_a_by_Vegards_law_A": 6.141, "mean_strain_in_plane_percent": -0.52, "strain_along_growth_axis_percent": 0.44, "mean_tensile_stress_in_plane_GPa": -0.4, "mean_bond_lengths_A": {"Mg–Se": 2.586, "Mg–Te": 2.759, "Zn–Se": 2.509, "Zn–Te": 2.637}, "band_gap_eV": {"HSE06": 2.535, "HSE06 with spin–orbit coupling": 2.307}, "HSE06_valleys_above_conduction_edge_eV": {"Γ": [0.0], "X": [0.79, 0.79, 0.75], "Δ": [0.92, 0.92, 0.89], "L": [0.96, 0.96, 0.9, 0.9]}, "splitting_of_top_two_valence_bands_from_its_parents_under_this_strain_eV": 0.038, "small_cells_own_highest_level_above_the_valence_edge_eV": 0.004, "structure_before_relaxing": {"cell_A": [[8.639, 0.0, 0.0], [0.0, 12.218, 0.0], [0.0, 0.0, 8.712]], "symbols": ["Zn", "Te", "Mg", "Te", "Mg", "Te", "Zn", "Te", "Zn", "Te", "Zn", "Se", "Zn", "Te", "Zn", "Se", "Mg", "Te", "Mg", "Te", "Mg", "Se", "Mg", "Te", "Mg", "Se", "Mg", "Se", "Mg", "Te", "Zn", "Te"], "positions_A": [[0.0, 0.0, 1.089], [0.0, 1.527, 3.267], [2.16, 3.054, 3.267], [2.16, 4.582, 1.089], [0.0, 0.0, 5.445], [0.0, 1.527, 7.623], [2.16, 3.054, 7.623], [2.16, 4.582, 5.445], [0.0, 6.109, 1.089], [0.0, 7.636, 3.267], [2.16, 9.164, 3.267], [2.16, 10.691, 1.089], [0.0, 6.109, 5.445], [0.0, 7.636, 7.623], [2.16, 9.164, 7.623], [2.16, 10.691, 5.445], [4.32, 0.0, 1.089], [4.32, 1.527, 3.267], [6.48, 3.054, 3.267], [6.48, 4.582, 1.089], [4.32, 0.0, 5.445], [4.32, 1.527, 7.623], [6.48, 3.054, 7.623], [6.48, 4.582, 5.445], [4.32, 6.109, 1.089], [4.32, 7.636, 3.267], [6.48, 9.164, 3.267], [6.48, 10.691, 1.089], [4.32, 6.109, 5.445], [4.32, 7.636, 7.623], [6.48, 9.164, 7.623], [6.48, 10.691, 5.445]]}, "structure_after_relaxing": {"cell_A": [[8.639, 0.0, 0.0], [0.0, 12.218, 0.0], [0.0, 0.0, 8.723]], "symbols": ["Zn", "Te", "Mg", "Te", "Mg", "Te", "Zn", "Te", "Zn", "Te", "Zn", "Se", "Zn", "Te", "Zn", "Se", "Mg", "Te", "Mg", "Te", "Mg", "Se", "Mg", "Te", "Mg", "Se", "Mg", "Se", "Mg", "Te", "Zn", "Te"], "positions_A": [[0.034, -0.223, 1.051], [0.011, 1.303, 3.19], [2.131, 3.027, 3.271], [2.16, 4.6, 1.028], [0.163, -0.196, 5.478], [0.093, 1.428, 7.706], [2.22, 2.997, 7.668], [2.154, 4.597, 5.545], [0.058, 6.158, 1.066], [0.068, 7.648, 3.264], [2.178, 9.237, 3.238], [2.098, 10.601, 1.084], [0.038, 6.172, 5.488], [0.016, 7.707, 7.654], [2.122, 9.281, 7.663], [2.197, 10.505, 5.45], [4.264, -0.144, 0.932], [4.314, 1.383, 3.239], [6.512, 3.025, 3.268], [6.528, 4.674, 1.073], [4.15, -0.046, 5.588], [4.214, 1.504, 7.65], [6.374, 2.94, 7.633], [6.512, 4.678, 5.466], [4.312, 6.299, 1.204], [4.233, 7.842, 3.242], [6.395, 9.241, 3.134], [6.524, 10.712, 1.002], [4.311, 6.358, 5.347], [4.314, 7.849, 7.675], [6.529, 9.25, 7.742], [6.447, 10.644, 5.529]]}}, "second_layer": {"material": "InAs0.25P0.4375Sb0.3125", "cell": "one special quasirandom structure of 32 atoms", "unstrained_a_by_Vegards_law_A": 6.136, "mean_strain_in_plane_percent": -0.44, "strain_along_growth_axis_percent": 0.27, "mean_tensile_stress_in_plane_GPa": -0.4, "mean_bond_lengths_A": {"In–As": 2.648, "In–P": 2.573, "In–Sb": 2.775}, "band_gap_eV": {"HSE06": 0.541, "HSE06 with spin–orbit coupling": 0.413}, "HSE06_valleys_above_conduction_edge_eV": {"Γ": [0.0], "L": [0.93, 0.93, 0.86, 0.86], "X": [1.38, 1.38, 1.34], "Δ": [1.42, 1.42, 1.39]}, "splitting_of_top_two_valence_bands_from_its_parents_under_this_strain_eV": 0.032, "small_cells_own_highest_level_above_the_valence_edge_eV": 0.044, "structure_before_relaxing": {"cell_A": [[8.639, 0.0, 0.0], [0.0, 12.218, 0.0], [0.0, 0.0, 8.701]], "symbols": ["In", "P", "In", "As", "In", "P", "In", "Sb", "In", "Sb", "In", "As", "In", "P", "In", "As", "In", "As", "In", "P", "In", "P", "In", "P", "In", "Sb", "In", "P", "In", "Sb", "In", "Sb"], "positions_A": [[0.0, 0.0, 1.088], [0.0, 1.527, 3.263], [2.16, 3.054, 3.263], [2.16, 4.582, 1.088], [0.0, 0.0, 5.438], [0.0, 1.527, 7.613], [2.16, 3.054, 7.613], [2.16, 4.582, 5.438], [0.0, 6.109, 1.088], [0.0, 7.636, 3.263], [2.16, 9.164, 3.263], [2.16, 10.691, 1.088], [0.0, 6.109, 5.438], [0.0, 7.636, 7.613], [2.16, 9.164, 7.613], [2.16, 10.691, 5.438], [4.32, 0.0, 1.088], [4.32, 1.527, 3.263], [6.48, 3.054, 3.263], [6.48, 4.582, 1.088], [4.32, 0.0, 5.438], [4.32, 1.527, 7.613], [6.48, 3.054, 7.613], [6.48, 4.582, 5.438], [4.32, 6.109, 1.088], [4.32, 7.636, 3.263], [6.48, 9.164, 3.263], [6.48, 10.691, 1.088], [4.32, 6.109, 5.438], [4.32, 7.636, 7.613], [6.48, 9.164, 7.613], [6.48, 10.691, 5.438]]}, "structure_after_relaxing": {"cell_A": [[8.639, 0.0, 0.0], [0.0, 12.218, 0.0], [0.0, 0.0, 8.701]], "symbols": ["In", "P", "In", "As", "In", "P", "In", "Sb", "In", "Sb", "In", "As", "In", "P", "In", "As", "In", "As", "In", "P", "In", "P", "In", "P", "In", "Sb", "In", "P", "In", "Sb", "In", "Sb"], "positions_A": [[-0.048, 0.087, 1.078], [-0.026, 1.529, 3.223], [2.097, 2.941, 3.158], [2.12, 4.478, 1.053], [0.055, 0.208, 5.437], [-0.02, 1.536, 7.645], [2.16, 2.877, 7.705], [2.138, 4.501, 5.458], [-0.042, 5.998, 0.97], [-0.019, 7.62, 3.238], [2.153, 9.347, 3.271], [2.133, 10.794, 1.055], [-0.14, 6.118, 5.588], [-0.026, 7.617, 7.671], [2.017, 9.199, 7.625], [2.12, 10.799, 5.485], [4.373, 0.022, 1.022], [4.342, 1.534, 3.229], [6.545, 3.065, 3.26], [6.518, 4.459, 1.062], [4.242, 0.144, 5.506], [4.346, 1.545, 7.653], [6.49, 3.004, 7.621], [6.537, 4.458, 5.47], [4.36, 5.849, 1.08], [4.333, 7.62, 3.214], [6.479, 9.342, 3.083], [6.511, 10.816, 1.03], [4.494, 5.976, 5.436], [4.328, 7.619, 7.654], [6.608, 9.191, 7.765], [6.496, 10.76, 5.464]]}}, "superlattice_before_relaxing": {"cell_A": [[8.639, 0.0, 0.0], [0.0, 12.218, 0.0], [0.0, 0.0, 34.847]], "symbols": ["Zn", "Te", "Mg", "Te", "Mg", "Te", "Zn", "Te", "Zn", "Te", "Zn", "Se", "Zn", "Te", "Zn", "Se", "Mg", "Te", "Mg", "Te", "Mg", "Se", "Mg", "Te", "Mg", "Se", "Mg", "Se", "Mg", "Te", "Zn", "Te", "Zn", "Te", "Mg", "Te", "Mg", "Te", "Zn", "Te", "Zn", "Te", "Zn", "Se", "Zn", "Te", "Zn", "Se", "Mg", "Te", "Mg", "Te", "Mg", "Se", "Mg", "Te", "Mg", "Se", "Mg", "Se", "Mg", "Te", "Zn", "Te", "In", "P", "In", "As", "In", "P", "In", "Sb", "In", "Sb", "In", "As", "In", "P", "In", "As", "In", "As", "In", "P", "In", "P", "In", "P", "In", "Sb", "In", "P", "In", "Sb", "In", "Sb", "In", "P", "In", "As", "In", "P", "In", "Sb", "In", "Sb", "In", "As", "In", "P", "In", "As", "In", "As", "In", "P", "In", "P", "In", "P", "In", "Sb", "In", "P", "In", "Sb", "In", "Sb"], "positions_A": [[0.034, 11.995, 1.051], [0.011, 1.303, 3.19], [2.131, 3.027, 3.271], [2.16, 4.6, 1.028], [0.163, 12.022, 5.478], [0.093, 1.428, 7.706], [2.22, 2.997, 7.668], [2.154, 4.597, 5.545], [0.058, 6.158, 1.066], [0.068, 7.648, 3.264], [2.178, 9.237, 3.238], [2.098, 10.601, 1.084], [0.038, 6.172, 5.488], [0.016, 7.707, 7.654], [2.122, 9.281, 7.663], [2.197, 10.505, 5.45], [4.264, 12.074, 0.932], [4.314, 1.383, 3.239], [6.512, 3.025, 3.268], [6.528, 4.674, 1.073], [4.15, 12.172, 5.588], [4.214, 1.504, 7.65], [6.374, 2.94, 7.633], [6.512, 4.678, 5.466], [4.312, 6.299, 1.204], [4.233, 7.842, 3.242], [6.395, 9.241, 3.134], [6.524, 10.712, 1.002], [4.311, 6.358, 5.347], [4.314, 7.849, 7.675], [6.529, 9.25, 7.742], [6.447, 10.644, 5.529], [0.034, 11.995, 9.774], [0.011, 1.303, 11.913], [2.131, 3.027, 11.994], [2.16, 4.6, 9.751], [0.163, 12.022, 14.201], [0.093, 1.428, 16.429], [2.22, 2.997, 16.391], [2.154, 4.597, 14.268], [0.058, 6.158, 9.789], [0.068, 7.648, 11.987], [2.178, 9.237, 11.961], [2.098, 10.601, 9.807], [0.038, 6.172, 14.211], [0.016, 7.707, 16.377], [2.122, 9.281, 16.386], [2.197, 10.505, 14.173], [4.264, 12.074, 9.655], [4.314, 1.383, 11.962], [6.512, 3.025, 11.991], [6.528, 4.674, 9.796], [4.15, 12.172, 14.311], [4.214, 1.504, 16.373], [6.374, 2.94, 16.356], [6.512, 4.678, 14.189], [4.312, 6.299, 9.927], [4.233, 7.842, 11.965], [6.395, 9.241, 11.857], [6.524, 10.712, 9.725], [4.311, 6.358, 14.07], [4.314, 7.849, 16.398], [6.529, 9.25, 16.465], [6.447, 10.644, 14.252], [8.591, 0.087, 18.524], [8.614, 1.529, 20.669], [2.097, 2.941, 20.604], [2.12, 4.478, 18.499], [0.055, 0.208, 22.883], [8.619, 1.536, 25.091], [2.16, 2.877, 25.151], [2.138, 4.501, 22.904], [8.598, 5.998, 18.416], [8.62, 7.62, 20.684], [2.153, 9.347, 20.717], [2.133, 10.794, 18.501], [8.499, 6.118, 23.034], [8.614, 7.617, 25.117], [2.017, 9.199, 25.071], [2.12, 10.799, 22.931], [4.373, 0.022, 18.468], [4.342, 1.534, 20.675], [6.545, 3.065, 20.706], [6.518, 4.459, 18.508], [4.242, 0.144, 22.952], [4.346, 1.545, 25.099], [6.49, 3.004, 25.067], [6.537, 4.458, 22.916], [4.36, 5.849, 18.526], [4.333, 7.62, 20.66], [6.479, 9.342, 20.529], [6.511, 10.816, 18.476], [4.494, 5.976, 22.882], [4.328, 7.619, 25.1], [6.608, 9.191, 25.211], [6.496, 10.76, 22.91], [8.591, 0.087, 27.225], [8.614, 1.529, 29.369], [2.097, 2.941, 29.305], [2.12, 4.478, 27.199], [0.055, 0.208, 31.584], [8.619, 1.536, 33.792], [2.16, 2.877, 33.852], [2.138, 4.501, 31.605], [8.598, 5.998, 27.117], [8.62, 7.62, 29.385], [2.153, 9.347, 29.418], [2.133, 10.794, 27.202], [8.499, 6.118, 31.735], [8.614, 7.617, 33.818], [2.017, 9.199, 33.771], [2.12, 10.799, 31.632], [4.373, 0.022, 27.169], [4.342, 1.534, 29.376], [6.545, 3.065, 29.407], [6.518, 4.459, 27.209], [4.242, 0.144, 31.653], [4.346, 1.545, 33.8], [6.49, 3.004, 33.768], [6.537, 4.458, 31.616], [4.36, 5.849, 27.227], [4.333, 7.62, 29.361], [6.479, 9.342, 29.229], [6.511, 10.816, 27.177], [4.494, 5.976, 31.583], [4.328, 7.619, 33.801], [6.608, 9.191, 33.911], [6.496, 10.76, 31.61]]}, "superlattice_after_relaxing": {"cell_A": [[8.639, 0.0, 0.0], [0.0, 12.218, 0.0], [0.0, 0.0, 34.847]], "symbols": ["Zn", "Te", "Mg", "Te", "Mg", "Te", "Zn", "Te", "Zn", "Te", "Zn", "Se", "Zn", "Te", "Zn", "Se", "Mg", "Te", "Mg", "Te", "Mg", "Se", "Mg", "Te", "Mg", "Se", "Mg", "Se", "Mg", "Te", "Zn", "Te", "Zn", "Te", "Mg", "Te", "Mg", "Te", "Zn", "Te", "Zn", "Te", "Zn", "Se", "Zn", "Te", "Zn", "Se", "Mg", "Te", "Mg", "Te", "Mg", "Se", "Mg", "Te", "Mg", "Se", "Mg", "Se", "Mg", "Te", "Zn", "Te", "In", "P", "In", "As", "In", "P", "In", "Sb", "In", "Sb", "In", "As", "In", "P", "In", "As", "In", "As", "In", "P", "In", "P", "In", "P", "In", "Sb", "In", "P", "In", "Sb", "In", "Sb", "In", "P", "In", "As", "In", "P", "In", "Sb", "In", "Sb", "In", "As", "In", "P", "In", "As", "In", "As", "In", "P", "In", "P", "In", "P", "In", "Sb", "In", "P", "In", "Sb", "In", "Sb"], "positions_A": [[0.024, 12.15, 0.832], [0.004, 1.281, 3.123], [2.099, 2.999, 3.329], [2.067, 4.621, 1.133], [0.144, 12.043, 5.442], [0.07, 1.443, 7.681], [2.211, 2.993, 7.689], [2.139, 4.597, 5.569], [0.033, 6.305, 0.942], [0.064, 7.652, 3.253], [2.158, 9.27, 3.261], [2.069, 10.661, 1.11], [0.023, 6.17, 5.475], [0.002, 7.709, 7.644], [2.11, 9.289, 7.669], [2.185, 10.537, 5.466], [4.311, 12.047, 0.909], [4.302, 1.387, 3.227], [6.525, 2.995, 3.238], [6.573, 4.65, 1.027], [4.147, 12.193, 5.591], [4.211, 1.51, 7.663], [6.354, 2.965, 7.63], [6.491, 4.674, 5.429], [4.297, 6.192, 1.384], [4.225, 7.861, 3.312], [6.406, 9.236, 3.177], [6.574, 10.734, 1.071], [4.284, 6.356, 5.393], [4.302, 7.853, 7.701], [6.517, 9.26, 7.745], [6.435, 10.665, 5.544], [0.029, 12.019, 9.758], [0.002, 1.287, 11.93], [2.119, 3.011, 12.004], [2.134, 4.592, 9.769], [0.147, 11.98, 14.211], [0.067, 1.557, 16.32], [2.254, 3.05, 16.395], [2.154, 4.625, 14.239], [0.033, 6.156, 9.78], [0.067, 7.667, 11.956], [2.177, 9.267, 11.948], [2.098, 10.63, 9.797], [0.027, 6.183, 14.165], [-0.006, 7.725, 16.331], [2.154, 9.292, 16.432], [2.204, 10.488, 14.181], [4.274, 12.086, 9.673], [4.307, 1.377, 11.998], [6.509, 3.013, 12.027], [6.504, 4.662, 9.82], [4.165, 12.146, 14.345], [4.246, 1.541, 16.37], [6.353, 3.052, 16.47], [6.497, 4.694, 14.214], [4.283, 6.286, 9.942], [4.229, 7.864, 11.942], [6.398, 9.244, 11.84], [6.522, 10.726, 9.726], [4.302, 6.365, 14.017], [4.336, 7.775, 16.396], [6.494, 9.315, 16.556], [6.435, 10.598, 14.255], [8.61, -0.027, 18.684], [8.623, 1.557, 20.698], [2.118, 2.964, 20.524], [2.182, 4.43, 18.358], [0.063, 0.221, 22.901], [8.626, 1.537, 25.106], [2.167, 2.884, 25.12], [2.134, 4.499, 22.858], [8.62, 5.862, 18.507], [8.626, 7.619, 20.676], [2.159, 9.346, 20.683], [2.154, 10.732, 18.43], [8.506, 6.133, 23.042], [8.621, 7.627, 25.126], [2.022, 9.205, 25.055], [2.119, 10.797, 22.909], [4.348, -0.025, 18.599], [4.35, 1.555, 20.718], [6.539, 3.098, 20.723], [6.481, 4.457, 18.542], [4.255, 0.122, 22.966], [4.352, 1.54, 25.098], [6.495, 3.003, 25.075], [6.547, 4.466, 22.939], [4.358, 5.884, 18.538], [4.338, 7.633, 20.673], [6.482, 9.343, 20.446], [6.487, 10.795, 18.375], [4.496, 5.968, 22.891], [4.333, 7.625, 25.105], [6.614, 9.202, 25.179], [6.518, 10.749, 22.856], [8.602, 0.075, 27.231], [8.622, 1.555, 29.349], [2.109, 2.962, 29.284], [2.132, 4.49, 27.173], [0.075, 0.232, 31.55], [8.648, 1.406, 33.832], [2.17, 2.781, 33.806], [2.144, 4.484, 31.62], [8.608, 6.009, 27.13], [8.622, 7.595, 29.427], [2.164, 9.312, 29.415], [2.143, 10.778, 27.206], [8.515, 6.103, 31.808], [8.643, 7.635, 33.868], [2.036, 9.174, 33.663], [2.13, 10.825, 31.59], [4.377, 0.018, 27.169], [4.35, 1.553, 29.352], [6.548, 3.087, 29.377], [6.521, 4.48, 27.195], [4.244, 0.174, 31.626], [4.345, 1.452, 33.826], [6.5, 2.851, 33.632], [6.548, 4.446, 31.603], [4.364, 5.871, 27.25], [4.347, 7.582, 29.437], [6.482, 9.318, 29.217], [6.516, 10.804, 27.167], [4.498, 5.972, 31.714], [4.314, 7.627, 33.932], [6.606, 9.131, 33.776], [6.508, 10.8, 31.563]]}, "run_times": ["r²SCAN+rVV10 relaxation of a strained layer in VASP, 2 runs (32 atoms): 1,996 to 2,068 s each on 16 vCPUs (AMD EPYC, Intel Xeon).", "r²SCAN and HSE06 levels of a strained layer in VASP, 2 runs (32 atoms): 1,767 to 2,109 s each on 16 vCPUs (AMD EPYC, Intel Xeon).", "r²SCAN levels of a strained layer, without and with spin–orbit coupling, in VASP, 2 runs (32 atoms): 797 to 878 s each on 16 vCPUs (AMD EPYC, Intel Xeon).", "r²SCAN relaxation of the superlattice in VASP, 2 runs (128 atoms): 2,994 to 4,664 s each on 60 vCPUs (Intel Xeon)."]}